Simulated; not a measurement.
{"subject": "Diffusion of one Os adatom on W(211)", "series": ["Adatoms on W(211), in which the adatom changes", "Os adatoms on metals' bcc (211) faces, in which the substrate's metal changes"], "substrate": "The cell has W₈₄ and one adatom, in 10.93 × 13.38 Å at 90°, and is 23.1 Å high. It was cut from the bcc crystal (a = 3.154 Å in PBEsol), with close-packed rows along x, and its lowest 36 atoms are held. The clean slab was relaxed in each semilocal method, also from one random shake, which found nothing lower by over 0.02 eV. No other reconstruction was tried, whatever the real face does.", "method": {"PBEsol": "Plane-wave PAW in the DFT code, with a cutoff of 420 eV (the middle of a smooth one), 3 × 3 k-points centred on Γ, Gaussian smearing of 0.15 eV extrapolated to zero, and a dipole correction. Spin is collinear, with a free moment. Each site and saddle is converged to 0.03 eV/Å on DFT's own forces, and each saddle's DFT curvature along its path is negative or nearly zero, unless a doubt says otherwise. Forces had an SCF tolerance of 1e-6 eV an atom, which is looser than the default. Each energy had the default, and the program's search for lower electronic states. In a magnetic slab that search keeps the order of the slab's moments.", "r²SCAN+rVV10": "Converged in the same way at its own lattice constant (+0.2%), with a cutoff of 570 eV. Its points began at PBEsol's, and it had no search of its own for other sites or paths.", "RPBE": "Converged in the same way at its own lattice constant (+1.4%), with a cutoff of 420 eV. Its points began at PBEsol's, and it had no search of its own for other sites or paths.", "search": "The learned potential PET-MAD-S v1.6.0, corrected to this case's 29 PBEsol points, proposed the structures. From 9 unlike places it found 1 site and traced 2 paths between sites, and 2 exchanges with one surface atom, of which DFT followed the lowest if it came within about 0.6 eV of the hops. Every energy here is DFT's, but which sites a saddle joins, and the stability of each point in other directions, rest on that corrected potential.", "left_out": "The energies have no zero-point or thermal part, and no spin–orbit coupling. The cell is neutral, and the surface has no defects but those named."}, "known_errors": ["Against 87 measured barriers on flat faces, mostly of metals, r²SCAN+rVV10's median error is 26% (0.08 eV), more often too high than too low, which misses our mark of 20%. Between cases that share an adatom or a substrate and differ by over 0.1 eV, it has the right order in 169 of 186 pairs, with a mean error of 47% of the mean difference. The measurements have errors too, and those of different laboratories sometimes differ severalfold. On the 67 that all three have, the median errors are 25% in r²SCAN+rVV10, 26% in PBEsol and 19% in RPBE.", "Against 26 measured adsorption energies of metal atoms, nearly all on metals, r²SCAN+rVV10's median error is 26% (0.53 eV; always guessing the measured median gives 15%), and it binds too strongly in 21. That misses our mark of 10%.", "A harder search from other starts, begun on another potential, was made for 24 random cases of this sort. It changed none of 31 barriers by over 0.03 eV, and 2 more had a value in only one of the searches. Rearranged structures are only met by chance, and it met one over 0.1 eV below the usual search's lowest in 1 of those cases. In one its lowest site was 1.6 eV (20%) higher.", "In 15 random cases on flat metals, two more layers with a finer k-mesh and more vacuum changed barriers by a mean of 0.01 eV (2% of their mean size) and at most 0.03 eV, and adsorption energies by a mean of 0.04 eV (1% or less of their mean size) and at most 0.14 eV. In 1 case the larger cell gave no barrier. In one more the two cells' lowest sites were unlike structures, 2.8 eV apart.", "In 11 random cases on flat metals, a wider cell changed barriers by a mean of 0.01 eV (3% of their mean size) and at most 0.07 eV, and adsorption energies by a mean of 0.04 eV (1% of their mean size) and at most 0.11 eV. In one more the two cells' lowest sites were unlike structures, 1.1 eV apart."], "meanings": "An adsorption energy is from the clean slab and the free atom, and is negative where the atom binds. A barrier for hopping is the highest saddle on the lowest route that was found from the adatom's lowest site to a copy of it, less that site's energy. A structure counts as rearranged, and not as a site, if an atom of the slab has left its place, or if the adatom lies over 2 Å below where it would touch the slab from above (by covalent radii). In an exchange the adatom takes a surface atom's place, and that atom becomes the adatom. Its barrier also counts from the lowest site.", "doubts": ["Some of these results are doubtful; see the notes after them."], "energies_eV": {"barrier for hopping, in the easiest direction": {"PBEsol": 0.878, "r²SCAN+rVV10": 0.899, "RPBE": 0.825}, "barrier for hopping, in any other direction": {"PBEsol": 2.292, "r²SCAN+rVV10": 2.042, "RPBE": 1.843}, "barrier for exchange with a surface atom": {"PBEsol": 1.747, "r²SCAN+rVV10": 1.809, "RPBE": 1.666}, "adsorption energy": {"PBEsol": -8.829, "r²SCAN+rVV10": -7.939, "RPBE": -7.182}}, "agreement_between_methods": ["The barrier for hopping spans 0.074 eV among these 3 methods, or 9% of their mean size.", "The adsorption energy spans 1.647 eV among these 3 methods, or 21% of their mean size.", "Of the easiest hop and exchange, the easiest hop is lower in PBEsol, r²SCAN+rVV10 and RPBE.", "They agree on the sign of each energy that more than one of them gives."], "rates_per_second": {"about": "At 25, 100, 250 and 400 °C, for crossing one copy of that saddle from the site that its barrier counts from, by transition-state theory with no tunnelling or recrossing. Every method takes PBEsol's prefactors, which treat the adatom alone, on a held slab, as a quantum harmonic oscillator. The prefactors haven't been checked against measurements, and an error of 0.1 eV in a barrier changes a rate 49-fold at 25 °C and 5.6-fold at 400 °C.", "hopping, in the easiest direction": {"prefactor": "2.0e12, 2.0e12, 2.0e12, 2.0e12 (from vibrations of 1.9, 2.3 and 4.8 THz at the site, and 2.4 and 4.5 THz across the saddle)", "PBEsol": "2.9e-3, 2.7e0, 6.9e3, 5.3e5", "r²SCAN+rVV10": "1.3e-3, 1.4e0, 4.3e3, 3.7e5", "RPBE": "2.3e-2, 1.4e1, 2.2e4, 1.3e6", "fastest_over_slowest": "18, 10, 5.2, 3.6"}, "hopping, in any other direction": {"prefactor": "1.3e12, 1.3e12, 1.3e12, 1.3e12 (from vibrations of 1.9, 2.3 and 4.8 THz at the site, and 3.2 and 5.2 THz across the saddle)", "PBEsol": "2.3e-27, 1.4e-19, 1.0e-10, 8.7e-6", "r²SCAN+rVV10": "3.8e-23, 3.3e-16, 2.7e-8, 6.5e-4", "RPBE": "8.8e-20, 1.6e-13, 2.2e-6, 2.0e-2", "fastest_over_slowest": "3.9e7, 1.2e6, 2.1e4, 2.3e3"}, "exchange with a surface atom": {"prefactor": "2.0e12, 2.0e12, 2.0e12, 2.0e12 (assumed to be that for hopping in the easiest direction, so these rates may be tenfold off or more)", "PBEsol": "5.9e-18, 5.0e-12, 2.9e-5, 1.6e-1", "r²SCAN+rVV10": "5.2e-19, 7.3e-13, 7.4e-6, 5.6e-2", "RPBE": "1.4e-16, 6.3e-11, 1.8e-4, 6.6e-1", "fastest_over_slowest": "2.6e2, 85, 24, 12"}}, "routes_in_PBEsol": {"barrier for hopping, in the easiest direction": "The route runs along the close-packed rows. On the corrected potential the route has 1 move, of 2.7 Å, and advances by (-2.7, 0.0) Å.", "barrier for hopping, in any other direction": "The route runs across the close-packed rows. On the corrected potential the route has 1 move, of 4.5 Å, and advances by (0.0, -4.5) Å.", "barrier for exchange with a surface atom": "On the corrected potential the W atom that is pushed out ends 5.1 Å from where the adatom was, across the close-packed rows."}, "sites_and_saddles_in_PBEsol": {"lowest site": {"nearest_neighbours_A": "1 W at 2.39, 2 W at 2.60", "height_over_the_clean_slab's_outermost_atom_A": 1.06, "most_displaced_atom_of_the_slab": "W, by 0.09 Å", "adatom's_Bader_charge_e": -0.82, "adatom's_Hirshfeld_moment_muB": 0.0, "change_in_the_work_function_eV": 0.03, "atoms_around_the_adatom_A": "Os 0.00 0.00 0.00; W 0.86 0.00 -2.23; W -0.95 -2.19 -1.02; W -0.95 2.20 -1.02; W -1.94 0.00 -2.14; W 1.79 -2.18 -1.04; W 1.79 2.18 -1.04; W -0.13 -2.23 -3.46; W -0.13 2.23 -3.46; W 3.56 0.00 -2.19"}, "saddle of the hop in the easiest direction": {"energy_over_the_lowest_site_eV": 0.878, "nearest_neighbours_A": "1 W at 2.41, 2 W at 2.54", "height_over_the_clean_slab's_outermost_atom_A": 1.13, "most_displaced_atom_of_the_slab": "W, by 0.14 Å", "adatom's_Bader_charge_e": -0.75, "adatom's_Hirshfeld_moment_muB": 0.0, "change_in_the_work_function_eV": 0.06, "adatom's_rough_share_of_the_motion_along_the_path": 0.92, "atoms_around_the_adatom_A": "Os 0.00 0.00 0.00; W -0.46 0.00 -2.36; W 0.58 -2.22 -1.09; W 0.58 2.22 -1.09; W 2.33 0.00 -2.20; W -2.15 -2.19 -1.10; W -2.15 2.19 -1.10; W -3.16 0.00 -2.22; W 3.28 -2.24 -1.11; W 3.28 2.24 -1.11"}, "saddle of the hop in another direction": {"energy_over_the_lowest_site_eV": 2.292, "nearest_neighbours_A": "1 W at 2.34, 1 W at 2.35", "height_over_the_clean_slab's_outermost_atom_A": 1.94, "most_displaced_atom_of_the_slab": "W, by 0.09 Å", "adatom's_Bader_charge_e": -0.6, "adatom's_Hirshfeld_moment_muB": 0.56, "cell's_moment_muB": 0.51, "change_in_the_work_function_eV": -0.02, "adatom's_rough_share_of_the_motion_along_the_path": 0.96, "atoms_around_the_adatom_A": "Os 0.00 0.00 0.00; W 1.38 0.00 -1.89; W -1.45 0.00 -1.86; W 0.32 -2.23 -3.04; W 0.32 2.23 -3.04; W -0.57 0.00 -4.34"}, "saddle of the exchange": {"energy_over_the_lowest_site_eV": 1.747, "nearest_neighbours_A": "1 W at 2.41, 1 W at 2.49, 1 W at 2.50, 1 W at 2.82", "height_over_the_clean_slab's_outermost_atom_A": 0.72, "most_displaced_atom_of_the_slab": "W, by 1.15 Å, with its neighbours 1 Os at 2.41, 1 W at 2.47, 1 W at 2.70, 1 W at 2.89, 1 W at 2.90 Å", "adatom's_Bader_charge_e": -0.8, "adatom's_Hirshfeld_moment_muB": 0.0, "change_in_the_work_function_eV": 0.03, "adatom's_rough_share_of_the_motion_along_the_path": 0.39, "atoms_around_the_adatom_A": "Os 0.00 0.00 0.00; W -0.29 -2.39 -0.10; W -1.44 0.82 -1.86; W 1.43 0.84 -1.88; W 2.36 -1.38 -0.72; W -0.37 2.97 -0.70; W -2.94 -1.44 -0.74; W 0.40 -1.43 -3.05; W 2.36 3.03 -0.72; W -2.30 -1.42 -3.16"}, "end of the exchange": {"nearest_neighbours_A": "1 W at 2.53, 1 W at 2.64, 1 W at 2.67, 1 W at 2.69, 1 W at 2.72, 1 W at 2.85, 1 W at 3.00, 1 W at 3.04", "height_over_the_clean_slab's_outermost_atom_A": -0.05, "most_displaced_atom_of_the_slab": "W, by 2.89 Å, with its neighbours 1 W at 2.40, 1 W at 2.66, 1 W at 2.71 Å", "place": "in the place of the atom that it pushed out", "adatom's_Bader_charge_e": -0.9, "adatom's_Hirshfeld_moment_muB": 0.0, "change_in_the_work_function_eV": -0.02, "atoms_around_the_adatom_A": "Os 0.00 0.00 0.00; W 0.85 0.07 -2.39; W -0.92 -2.17 -1.19; W -0.97 2.28 -1.00; W 2.69 0.06 0.06; W -2.72 0.05 0.08; W -1.56 -2.10 1.12; W 1.79 -2.17 -1.07; W -1.91 0.08 -2.36; W 1.75 2.28 -1.04"}}, "clean_surface": {"work_function_eV": {"PBEsol": 4.35, "r²SCAN+rVV10": 4.4, "RPBE": 4.12}, "top_layer's_d_band_centre_from_the_Fermi_level_eV": {"PBEsol": {"W": -0.02}}, "largest_Hirshfeld_moment_of_an_atom_muB": {"PBEsol": 0.0, "r²SCAN+rVV10": 0.44, "RPBE": 0.0}}, "free_atom": {"moment_muB": {"PBEsol": 4.0, "r²SCAN+rVV10": 4.0, "RPBE": 4.0}}, "notes_on_the_results": {"doubts": ["For the lowest site, saddle of the hop in the easiest direction, saddle of the exchange and clean slab, the program warned in r²SCAN+rVV10 that it couldn't confirm the electronic state as the lowest.", "The clean slab is magnetic in r²SCAN+rVV10 (up to 0.44 μB on an atom), but not in PBEsol and RPBE. That magnetism may be an error of the functional, which its values then carry."]}, "run_times": ["r²SCAN+rVV10 relaxation of a bulk metal in the DFT code (1 atoms): 9 s on 8 vCPUs (AMD EPYC).", "r²SCAN+rVV10 relaxation of a clean slab (84 atoms): 4,214 s on 16 vCPUs (AMD EPYC).", "PBEsol relaxation of a bulk metal in the DFT code (1 atoms): 8 s on 8 vCPUs (AMD EPYC).", "PBEsol relaxation of a clean slab, 2 runs (84 atoms): 179 to 301 s each on 16 vCPUs (AMD EPYC).", "search for sites and paths on the learned potential PET-MAD-S v1.6.0 (85 atoms): 166 s on 8 vCPUs (Intel Xeon).", "PBEsol single points that steer the search in the DFT code, 6 runs (85 atoms): 13 to 22 s each on one H100.", "search for sites and paths on the learned potential PET-MAD-S v1.6.0, corrected to the DFT points so far, 3 runs (85 atoms): 95 to 415 s each on 8 vCPUs (AMD EPYC, Intel Xeon).", "PBEsol points that settle a minimum, and its search for lower states, in the DFT code, 2 runs (85 atoms): 44 to 48 s each on one H100.", "PBEsol points that settle a saddle, and its search for lower states, in the DFT code, 3 runs (85 atoms): 56 to 74 s each on one H100.", "PBEsol single point of a clean slab, with the search for lower states, in the DFT code (84 atoms): 324 s on 16 vCPUs (AMD EPYC).", "PBEsol states of a free atom in the DFT code (1 atoms): 23 s on 8 vCPUs (AMD EPYC).", "PBEsol single points for the adatom's vibrations in the DFT code, 3 runs (85 atoms): 24 to 39 s each on one H100.", "r²SCAN+rVV10 single point of a clean slab, with the search for lower states, in the DFT code (84 atoms): 210 s on one H100.", "r²SCAN+rVV10 states of a free atom in the DFT code (1 atoms): 363 s on 8 vCPUs (AMD EPYC).", "r²SCAN+rVV10 points that settle a minimum, and its search for lower states, in the DFT code (85 atoms): 177 s on one H100.", "r²SCAN+rVV10 points that settle a saddle, and its search for lower states, in the DFT code, 3 runs (85 atoms): 237 to 294 s each on one H100.", "RPBE relaxation of a bulk metal in the DFT code (1 atoms): 7 s on 8 vCPUs (AMD EPYC).", "RPBE relaxation of a clean slab, 2 runs (84 atoms): 270 to 388 s each on 16 vCPUs (AMD EPYC).", "RPBE single point of a clean slab, with the search for lower states, in the DFT code (84 atoms): 469 s on 16 vCPUs (AMD EPYC).", "RPBE states of a free atom in the DFT code (1 atoms): 55 s on 8 vCPUs (AMD EPYC).", "RPBE points that settle a minimum, and its search for lower states, in the DFT code (85 atoms): 39 s on one H100.", "RPBE points that settle a saddle, and its search for lower states, in the DFT code, 3 runs (85 atoms): 58 to 85 s each on one H100."]}